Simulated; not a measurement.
{"formula": "In5Ga7", "space_group": "P1", "property": "orbital make-up of the electronic states", "method": {"name": "r²SCAN, with Löwdin's projections of the states", "program": "our DFT code", "known_error": "In our tests on 61 crystals, our DFT code and VASP agreed within 0.05 eV on a centre and 1 point on a share nine times in ten, but another choice of orbitals often changes a share by 10 to 60% of itself, and typically moves a centre by 0.1 eV, or by 0.3 for an early metal's d and 0.7 for a metal's p."}, "notes": ["Our DFT code projects the states on free atoms' orbitals, made orthogonal by Löwdin's method, and our own script averages over energy, so counts and shares are approximate.", "A shell's centre is the mean energy of the middle 80% of its filled states, over all its element's atoms, and its marks are the means around their 10% and 90% points. Its count includes its share of the bonds, so a formally empty shell has one too.", "Energies are from the Fermi level, and states are counted down to −17 eV. A shell may have gaps between its marks, so its centre is a mean and needn't be a level. Weight in a distant band can pull a mark far out, and the centre too.", "Densities of states are of both spins, and are converged to about 5%, except beside narrow peaks and in dips. Those at the Fermi level are averaged over about 0.1 eV, so beside a steep edge they take in its tail.", "The rest of the states lies in shells that aren't named, such as most elements' outer s, or in no orbital, as between the atoms.", "These states are calculated without spin–orbit coupling, which would split In 5p."], "caution": "The crystal's structure or ground state is in some doubt; see the notes after the results.", "values": {"filled_shells": {"In 5s": {"electrons_per_atom": 1.2, "centre_eV": -4.71, "lower_mark_eV": -8.6, "upper_mark_eV": -1.2}, "In 5p": {"electrons_per_atom": 1.6, "centre_eV": -3.64, "lower_mark_eV": -8.5, "upper_mark_eV": -0.6}, "Ga 4s": {"electrons_per_atom": 1.2, "centre_eV": -5.83, "lower_mark_eV": -9.9, "upper_mark_eV": -1.7}, "Ga 4p": {"electrons_per_atom": 2.0, "centre_eV": -3.71, "lower_mark_eV": -8.5, "upper_mark_eV": -0.6}}, "states_at_the_fermi_level_per_eV_per_atom": 0.35, "mean_states_per_eV_per_atom_in_ranges_from_the_fermi_level": {"−1.5 to 0 eV": 0.41, "−0.3 to 0 eV": 0.35, "0 to 0.3 eV": 0.35, "0 to 1.5 eV": 0.39}, "shares_at_the_fermi_level_percent": {"Ga 4p": 44, "In 5p": 31, "In 5s": 11, "Ga 4s": 11, "the rest": 2}, "states_at_the_fermi_level_per_eV_per_atom_of_its_element": {"In 5s": 0.096, "In 5p": 0.26, "Ga 4s": 0.068, "Ga 4p": 0.26}}, "structure": {"cell": {"a": 4.255, "b": 8.684, "c": 8.59, "alpha": 118.66, "beta": 101.36, "gamma": 96.02}, "sites": [["In", "1a", 0, 0, 0], ["In", "1a", 0.23, 0.8426, 0.2605], ["In", "1a", 0.4334, 0.3821, 1.0886], ["In", "1a", 0.7216, 1.2017, 0.3331], ["In", "1a", 0.7622, 0.7991, 0.5353], ["Ga", "1a", -0.0126, 0.4515, 0.8083], ["Ga", "1a", 0.1383, 0.1308, 0.6019], ["Ga", "1a", 0.3382, 0.7767, 0.7596], ["Ga", "1a", 0.4114, 0.4285, 0.5971], ["Ga", "1a", 0.6069, 0.6627, 0.9819], ["Ga", "1a", 0.7013, 0.1553, 0.8004], ["Ga", "1a", 1.1242, 0.5388, 0.3761]], "relaxed_in": "r²SCAN", "starting_structure": "a calculated one from the Alexandria database"}, "ground_state": {"method": "r²SCAN", "program": "our DFT code", "energy_above_hull_meV_per_atom": 64, "magnetic_order": "none"}, "notes_on_the_results": {"notes": ["Within 1.5 eV of the Fermi level the density of states, per eV and atom and averaged over about 0.1 eV, is highest (0.45) at +1.25 eV. Within 1.5 eV of the Fermi level it is lowest (0.34) at +0.25 eV.", "The remaining notes are on the crystal's structure and ground state.", "The crystal's relaxation moved far from the starting structure.", "Started from a learned potential's guess instead, DFT relaxes the crystal into another form, with space group P1 and 22.47 Å³ per atom, which is 8 meV per atom lower.", "Another structure of this formula, one from Alexandria in space group P1 too but with its atoms arranged differently, lies 11 meV per atom below the crystal."]}, "run_times": {"this_property": ["Our DFT code, r²SCAN single point with density of states (12 atoms, 225 k-points, 1,377-point k-mesh for the density of states): 4.1 min on 16 vCPUs (AMD EPYC)."]}}